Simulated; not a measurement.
{"formula": "CeIr2Si2", "space_group": "I4/mmm", "property": "Bader charges", "method": {"name": "r²SCAN, with Bader's analysis of the density", "program": "our DFT code", "known_error": "In our tests on over 100 crystals, our DFT code's and VASP's mean charges of an element differed by 0.01 e in the median, and by about 0.3 e at most, in perchlorates, where our DFT code's match a calculation with all the electrons."}, "notes": ["A Bader charge is not an oxidation state: in a salt it's usually smaller, and in an alloy it also counts how the atoms share the space.", "Our own script averages the atoms' charges, and gives any maximum of the density on a bond between two like atoms of a non-metal or metalloid to those atoms.", "Electrons between the atoms, as in an electride, count as an atom's unless the density has a maximum there.", "The values leave out spin–orbit coupling.", "The remaining notes are on the crystal's structure and ground state.", "r²SCAN leaves the 4f electron of trivalent Ce at the Fermi level, which can make an insulator a metal. A partly filled 4f shell has several states in r²SCAN, and a calculation can end in one that is up to 0.1 eV per atom above the lowest.", "r²SCAN can give a metal moments that are too large, or that the real one lacks, and can choose the wrong order."], "structure": {"cell": {"a": 4.098, "c": 10.125}, "sites": [["Ce", "2a", 0, 0, 0], ["Ir", "4d", 0, 0.5, 0.25], ["Si", "4e", 0, 0, 0.3753]], "relaxed_in": "r²SCAN", "starting_structure": "a measured one from the Crystallography Open Database"}, "values": {"mean_charges_e": {"Ce": 1.58, "Ir": -1.48, "Si": 0.68}, "mean_basin_volumes_Å3": {"Ce": 18.7, "Ir": 20.9, "Si": 12.2}}, "ground_state": {"method": "r²SCAN", "program": "our DFT code", "energy_above_hull_meV_per_atom": 0, "magnetic_order": "antiferromagnetic"}, "run_times": {"this_property": ["Our DFT code, r²SCAN single point with Bader charges (20 atoms, 432 k-points, spin-polarised): 5.2 min on 16 vCPUs (AMD EPYC)."]}}